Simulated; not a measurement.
{"formula": "Na6MnTe4", "space_group": "P6_3mc", "property": "surface energy and band edges", "of": {"face": "(1 0 -1 0)", "termination": "Na, with 2 Na at 0.84 Å beneath it as cut"}, "method": {"name": "r²SCAN+rVV10 on a slab, with HSE06 for the band edges that are marked so", "program": "dft", "known_error": "Magnets with a gap are untested, and on ten faces of other crystals ionisation energies were on average 0.8 eV too low in r²SCAN and 0.4 eV off in HSE06, and up to 1.7 and 1.1 too low."}, "notes": ["Those differ slightly, which adds to the error of any difference between the runs, and can by itself fail a check.", "The slab was started in the crystal's magnetic order, and no other was tried at the face.", "The moments are sizes, for each element's outermost atoms, however deep those lie. Each is within a sphere whose radius is about 0.4 of its atom's shortest bond, so a change in that bond at the face changes the value by that alone.", "The slab's atoms weren't shaken in DFT, so any distortion that orders the orbitals at the face may have been missed. In our tests with a U on six faces whose ions have a choice of orbitals, shaking lowered two surface energies, by 12 and 23%.", "The slab is bare and stoichiometric. A learned potential (PET-OMat) chose its cut and starting positions, from which r²SCAN+rVV10 relaxed it, with its middle held. A reconstruction may have been missed.", "The remaining notes are on the crystal's structure and ground state.", "Without a U, the gap in r²SCAN+rVV10 of a compound with moments on an open d shell can be several times too narrow.", "With spin–orbit coupling a gap in r²SCAN+rVV10 is usually too narrow, so it needn't be nearer the real one than the gap without.", "r²SCAN+rVV10 can choose the wrong magnetic order, or give one to a crystal that really has none."], "caution": "The crystal's structure or ground state is in some doubt; see the notes after the results.", "values": {"surface_energy_J_per_m2": 0.32, "ionisation_energy_eV": 3.79, "electron_affinity_eV": 1.52, "ionisation_energy_hse06_eV": 4.12, "electron_affinity_hse06_eV": 1.52, "gap_at_face_eV": 2.27, "tensile_surface_stress_averaged_over_directions_N_per_m": -0.2, "outer_atoms_move_out_from_slab_middle_A": {"Na": -0.38}, "moment_within_spheres_of_topmost_atoms_μB": {"Mn": 4.35}, "their_moment_within_spheres_in_the_crystal_μB": {"Mn": 4.32}}, "structure": {"cell": {"a": 9.999, "c": 7.62}, "sites": [["Na", "6c", 0.1498, 0.8502, 0], ["Na", "6c", 0.4738, 0.5262, 0.3271], ["Mn", "2b", "1/3", "2/3", 0.7056], ["Te", "2b", "1/3", "2/3", 0.0644], ["Te", "6c", 0.1842, 0.8158, 0.5964]], "relaxed_in": "r²SCAN+rVV10", "starting_structure": "a measured one from the Crystallography Open Database", "slab": {"atoms": 132, "thickness_A": 26.0, "surface_cell": {"a": 12.57, "b": 12.57, "gamma": 74.6}}}, "ground_state": {"method": "r²SCAN+rVV10", "program": "dft", "energy_above_hull_meV_per_atom": 6, "magnetic_order": "antiferromagnetic"}, "notes_on_the_results": {"notes": ["The cut breaks 13.1 Na–Te (3.03 to 3.80 Å) bonds per nm², besides 2.6 Na–Mn (3.47 Å) contacts, for the two new faces together.", "The values leave out spin–orbit coupling, which takes the crystal's gap from 2.27 to 2.17 eV, and can move both band edges.", "The remaining notes are on the crystal's structure and ground state.", "The ground state's band edges weren't searched for again with spin–orbit coupling, so its gap with that may be too wide."]}, "run_times": {"this_property": ["The learned potential PET-OMat, first guess at the structure, which DFT may not use (44 atoms): 9 s on 4 vCPUs (AMD EPYC).", "The learned potential PET-OMat, screening and relaxations of candidate slabs, 6 runs: from 12 s (at most 96 atoms) to 6.3 min (at most 165 atoms, 3 faces) on 16 vCPUs (AMD EPYC), summing to 23 min.", "r²SCAN+rVV10 relaxation in a fixed cell, 3 runs (spin-polarised, cell with vacuum, 4 steps): from 3.0 min (88 atoms, 4 k-points) to 7.6 min (132 atoms, 4 k-points) on 16 vCPUs (AMD EPYC), summing to 16 min.", "r²SCAN+rVV10 relaxation in a fixed cell (220 atoms, 2 k-points, spin-polarised, cell with vacuum, 4 steps): 5.7 min on 32 vCPUs (AMD EPYC).", "r²SCAN+rVV10 single point, 15 runs (spin-polarised): from 30 s (44 atoms, 12 k-points) to 24 min (88 atoms, 36 k-points, cell with vacuum) on 16 vCPUs, summing to 80 min.", "r²SCAN+rVV10 single point, 5 runs (spin-polarised): from 4.3 min (220 atoms, 4 k-points, cell with vacuum) to 43 min (176 atoms, 15 k-points, cell with vacuum) on 32 vCPUs, summing to 96 min.", "r²SCAN+rVV10 single point with band energies, 2 runs (spin-polarised): 38 s (44 atoms, 16 k-points, bands at 1 k-point) and 16 min (132 atoms, 4 k-points, bands at 14 k-points, cell with vacuum) on 16 vCPUs (AMD EPYC).", "r²SCAN+rVV10 single point with band energies (220 atoms, 4 k-points, bands at 14 k-points, spin-polarised, cell with vacuum): 40 min on 32 vCPUs (Intel Xeon).", "HSE06 single point (44 atoms, 4 k-points, spin-polarised): 61 s on 32 vCPUs (AMD EPYC).", "PBEsol+U single point (44 atoms, 3 k-points, spin-polarised): 31 s on 4 vCPUs (AMD EPYC).", "HSE06 single point (44 atoms, 4 k-points, spin-polarised): 22 min on 32 vCPUs (AMD EPYC).", "HSE06 single point, 2 runs (1 k-point, spin-polarised, cell with vacuum): 3.7 min (88 atoms) and 9.8 min (132 atoms) on 16 vCPUs (AMD EPYC).", "Together these used 127 vCPU-hours.", "These runs were for 5 cuts of its faces together."]}}